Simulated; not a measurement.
{"formula": "Ni3S4", "space_group": "Fd-3m", "property": "relaxed structure and ground state", "method": {"name": "vdW-DF2", "program": "VASP 6.6.1", "in_general": "The crystal is relaxed with density functional theory in VASP, a plane-wave PAW code, using vdW-DF2, a nonlocal van der Waals functional, with spin. DFT starts from a learned potential's guess (PET-MAD or PET-OMat) where that lies near the starting structure, and from the starting structure too where the guess goes far. A few collinear magnetic orders are tried wherever a moment survives, and the relaxation keeps the starting symmetry unless such an order lowers it. All this is at 0 K, for perfectly ordered crystals, without zero-point energy, spin–orbit coupling or a Hubbard U. VASP gives the energies, forces and stresses, and our own optimiser moves the atoms and the cell, with the stress corrected for the finite cutoff."}, "structure": {"origin_choice": 2, "cell": {"a": 9.785}, "sites": [["Ni", "8a", 0.125, 0.125, 0.125], ["Ni", "16d", 0.5, 0.5, 0.5], ["S", "32e", 0.2583, 0.2583, 0.2583]], "relaxed_in": "vdW-DF2", "starting_structure": "a measured one from the Crystallography Open Database", "before_relaxation": {"space_group": "Fd-3m", "origin_choice": 2, "cell": {"a": 9.457}, "sites": [["Ni", "8a", 0.125, 0.125, 0.125], ["Ni", "16d", 0.5, 0.5, 0.5], ["S", "32e", 0.26, 0.26, 0.26]]}}, "values": {"volume_Å3_per_atom": 16.73, "density_g_per_cm3": 4.32, "formation_energy_eV_per_atom": -0.414, "band_gap_eV": 0.0, "magnetic_order": "none"}, "measured": ["Measured at an unlisted temperature: a = 9.457 Å (Arkiv for Mineralogi och Geologi 24, 1, 1947; COD 9009863). Cells that old were often given in kX units, and so may be 0.2% too short. The relaxed volume is 10.8% larger. In the measured cell, the relaxed fractional coordinates put every atom within 0.03 Å of its measured place."], "notes_on_the_results": {"notes": ["Relaxed Ni₃S₄: space group Fd-3m, 14 atoms in the primitive cell, 16.73 Å³ per atom, 4.32 g/cm³", "Neighbours: Ni1 has 4 S at 2.26 Å [NiS₄ tetrahedron]. Ni2 has 6 S at 2.37 Å [NiS₆ octahedron, angles 86 to 94°]. S has 4 Ni (1 at 2.26 and 3 at 2.37 Å). The shortest Ni–Ni distance is 3.46 Å.", "Formation energy: −0.414 eV per atom, from ferromagnetic fcc Ni (space group Fm-3m) and orthorhombic S₈ (space group Fddd).", "Magnetism: no moments.", "This is the lowest state found from five collinear starts. On the structure relaxed from parallel spins, rougher runs with fewer k-points give the states these energies in meV per Ni: parallel on Ni2 with Ni1 opposed (0.2 μB on Ni), −1.1; no moments, 0. With each relaxed and with the full k-points, none of them keeps its moments.", "Band gap (vdW-DF2): none, so it is a metal. The density of states at the Fermi level, averaged over about 0.1 eV, is 0.68 per eV per atom."]}, "run_times": {"this_calculation": ["VASP, vdW-DF2 single point, 16 runs (14 atoms): from 55 s (3×3×3 k-mesh, spin-polarised, light settings) to 6.8 min (6×6×6 k-mesh, spin-polarised) on 16 vCPUs, summing to 48 min.", "VASP, vdW-DF2 single point, 3 runs (28 atoms, 64 k-points, spin-polarised, light settings): 4.7 to 14 min each on 32 vCPUs, summing to 31 min.", "The learned potential PET-OMat, finite-difference Hessian to precondition DFT's relaxation (14 atoms): 10 s on 4 vCPUs (AMD EPYC).", "VASP, vdW-DF2 relaxation (14 atoms, 5×5×5 k-mesh, 4 steps): 3.5 min on 16 vCPUs (AMD EPYC).", "VASP, vdW-DF2 single point with band energies (14 atoms, 6×6×6 k-mesh, bands at 29 k-points): 3.6 min on 16 vCPUs (AMD EPYC).", "Together these used 31 vCPU-hours."]}}